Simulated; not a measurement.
{"formula": "Cs2CaCe2Se6", "space_group": "C2/m", "property": "band gap", "method": {"name": "HSE06, without phonons or spin–orbit coupling, but for the values that name the coupling", "program": "dft", "known_error": "In our three tests on gaps that end in an empty f level, HSE06 without spin–orbit coupling lay 0 to 1.1 eV above the measured optical gap."}, "notes": ["Coordinates of k are in the reciprocal axes of the conventional cell.", "The remaining notes are on the crystal's structure and ground state.", "r²SCAN leaves the 4f electron of trivalent Ce at the Fermi level, which can make an insulator a metal. A partly filled 4f shell has several states in r²SCAN, and a calculation can end in one that is up to 0.1 eV per atom above the lowest."], "caution": "The crystal's structure or ground state is in some doubt; see the notes after the results.", "values": {"band_gap_eV": 2.06, "gap_type": "indirect, but nearly direct", "valence_top_at": "zone-boundary point k = (0.5, 0.5, 0)", "conduction_bottom_at": "zone-boundary point k = (0, 0, 0.5)", "least_direct_gap_eV": 2.08, "least_direct_gap_at": "zone-boundary point k = (0, 0, 0.5)", "band_gap_with_spin_orbit_eV": 1.97}, "structure": {"cell": {"a": 7.333, "b": 12.734, "c": 8.735, "beta": 105.53}, "sites": [["Cs", "4g", 0, 0.1621, 0], ["Ca", "2c", 0, 0, 0.5], ["Ce", "4h", 0, 0.3339, 0.5], ["Se", "4i", 0.2872, 0, 0.3157], ["Se", "8j", 0.2311, 0.1733, 0.6835]], "relaxed_in": "r²SCAN+rVV10", "starting_structure": "a calculated one from the Alexandria database"}, "ground_state": {"method": "r²SCAN+rVV10", "program": "dft", "energy_above_hull_meV_per_atom": 46, "band_gap_eV": 1.25, "magnetic_order": "none"}, "notes_on_the_results": {"notes": ["The gap with spin–orbit coupling is HSE06's, less the 0.09 eV that the coupling takes from the gap in r²SCAN on this structure.", "The remaining notes are on the crystal's structure and ground state.", "Its Ce comes out tetravalent, with no moment, which is doubtful in a compound without N, O, F or Cl: in our tests Ce was trivalent in all 30 such compounds that had a gap and a measured structure, though most of their formulas ask for that. So the real crystal, if it exists, may have moments on Ce, and then a narrower gap or none, whatever the method's usual error."]}, "run_times": {"this_property": ["HSE06 single point with band energies (11 atoms, 45 k-points, bands at 7 k-points): 11 min on 16 vCPUs (Intel Xeon).", "r²SCAN single point, 2 runs (11 atoms): 16 s (30 k-points) and 35 s (100 k-points) on 4 vCPUs (Intel Xeon).", "r²SCAN single point with band energies (11 atoms, 30 k-points, bands at 77 k-points): 8 s on 16 vCPUs (AMD EPYC).", "r²SCAN single point with band energies (11 atoms, 30 k-points, bands at 41 k-points): 42 s on 4 vCPUs (Intel Xeon).", "r²SCAN+SOC single point with band energies (11 atoms, 30 k-points, with a search for the band edges over many further k-points): 37 s on 16 vCPUs (Intel Xeon).", "Together these used 3.2 vCPU-hours.", "Of these, the runs added for a study of the band edges with spin–orbit coupling (methods run: r²SCAN, r²SCAN+SOC) used 18 vCPU-minutes.", "A calculation may also rest on runs that weren't added for it."]}}